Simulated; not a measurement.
{"formula": "GaN", "space_group": "P6_3mc", "property": "point defect", "of": {"defect": "Na on Ga's site"}, "method": {"name": "HSE06 supercell at one k-point, with the atoms relaxed from where r²SCAN left them after a search in PBEsol, and corrected for its size, with r²SCAN's changes of energy in a larger supercell of 140 atoms", "program": "VASP 6.6.1, with our DFT code for the band gap and the permittivities, and pydefect 0.10.1 for the correction", "known_error": "This sort of defect wasn't checked systematically, but donors' levels deeper than 0.1 eV were 0.3 eV from measured ones on average, and anion vacancies' 0.5 eV; it binds localised holes less deeply than our study in r²SCAN, by up to 2 eV in the widest gaps; those tests had no larger supercell and no relaxation in the hybrid. This method failed a later check on impurities of many sorts, though it would have passed without the cases in Ge. It missed 11 of 52 measured levels, and we allowed at most a fifth. With each missed one put at a band edge, it was off by 17% of the gap on average, and a guess of mid-gap by 24%. That leaves out 54 more, which it hadn't settled or hadn't been run for. Of the 33 in hosts other than Ge it missed 2, and was off by 9%, against that guess's 24%."}, "notes": ["Charges from +2 to −2 were calculated, in a supercell of 72 atoms whose images lie 9.5 Å apart. There, at one mean-value k-point, away from Γ, VASP relaxed 24 defect structures with PBEsol, and then, with r²SCAN, the best at each charge that the defect held. A relaxation stops, often at its first step in the second functional, once it is predicted to gain under 4 meV more in the first or 8 meV in the second, and that gain is counted. One that runs out of steps may have up to 50 meV left. The size correction (after Kumagai and Oba) uses a static permittivity of 9.6 to 10.6 by axis.", "Each charge's spin was chosen at a k-point that splits degenerate levels, and in PBEsol unless another came close there, so a higher one may be the true one. Only the nearest neighbours are listed, so longer bonds may be left out.", "The remaining notes are on the crystal's structure and ground state.", "The gap in r²SCAN is typically 20 to 30% too narrow, by our tests."], "caution": "Some of these results are doubtful; see the notes after them.", "structure": {"cell": {"a": 3.183, "c": 5.183}, "sites": [["Ga", "2b", "1/3", "2/3", 0], ["N", "2b", "1/3", "2/3", 0.3768]], "relaxed_in": "r²SCAN", "starting_structure": "a calculated one from the Materials Project"}, "values": {"host_band_gap_eV": 3.2, "stable_charges": [1, 0, -1, -2], "transition_levels": [{"charges": "+1/0", "above_valence_band_eV": 0.62, "below_conduction_band_eV": 2.58}, {"charges": "0/-1", "above_valence_band_eV": 0.9, "below_conduction_band_eV": 2.3}, {"charges": "-1/-2", "above_valence_band_eV": 1.26, "below_conduction_band_eV": 1.94}], "capture_of_a_carrier": {"charge_before": -1, "captures": "electron", "zero_phonon_line_eV": 1.94, "relaxation_energy_eV": 0.46, "mean_phonon_energy_meV": 58, "huang_rhys_factor": 7.9, "classical_barrier_to_nonradiative_capture_eV": 1.18, "emission_peak_if_radiative_eV": 1.48, "emission_width_at_300_K_eV": 0.43}}, "ground_state": {"method": "r²SCAN", "program": "our DFT code", "energy_above_hull_meV_per_atom": 0, "magnetic_order": "none"}, "notes_on_the_results": {"notes": ["VASP then relaxed the perfect cell and six of the defect's structures in HSE06, on the same lattice. The perfect cell's atoms hardly moved. The valence-band top is the perfect cell's highest level, moved by r²SCAN's step from its k-point to the true top, and the gap of 3.2 eV is HSE06's by our DFT code.", "With r²SCAN, VASP also relaxed the states that are stable or nearly so in a larger supercell, of 140 atoms whose images lie 12.2 Å apart, and corrected them likewise. That changed their energies by +0.15 eV at +1, +0.27 eV at 0, +0.15 eV at −1 and −0.21 eV at −2. HSE06 wasn't run in that cell, and its energies at those charges are given the same changes. A still larger cell might move a level by up to as much again, either way.", "As the Fermi level rises through the gap, the defect's charge goes from +1 to 0, then −1, then −2. (+1/0) lies 0.62 eV above the valence-band top and 2.58 eV below the conduction-band bottom. (0/−1) lies 0.90 eV above the valence-band top and 2.30 eV below the conduction-band bottom. (−1/−2) lies 1.26 eV above the valence-band top and 1.94 eV below the conduction-band bottom.", "Counting from the valence-band top, the study from r²SCAN's energies, in the same gap, has (+1/0) at 0.63 eV; (0/−1) unsettled at 0.93 eV; (−1/−2) at 1.48 eV. That study's energy at a charge of −1 isn't plain r²SCAN's, whose self-interaction tends to spread a carrier. The trapped hole's energy is taken from its orbital, as calculated in the same structure without that carrier. Not all of that study's levels are settled.", "At a charge of −2, it has 4 N at 2.17 to 2.20 Å, where Ga had 4 N at 1.95 Å. At a charge of −1, with one unpaired electron and 58% of the atoms' spin on one N, it has 4 N at 2.18 to 2.22 Å, where Ga had 4 N at 1.95 Å. At a charge of 0, with two unpaired electrons and 73% of the atoms' spin on three N, it has 4 N at 2.21 Å, where Ga had 4 N at 1.95 Å. At a charge of +1, with three unpaired electrons and 76% of the atoms' spin on four N, it has 4 N at 2.21 to 2.26 Å, where Ga had 4 N at 1.95 Å.", "At a charge of +2 it can rearrange, but the best such structure that was found misses being stable by 0.79 eV where it comes nearest: it has 4 N at 2.11 to 2.27 Å, where Ga had 4 N at 1.95 Å, and lies 0.4 Å off the site, and 2 N atoms have moved 1.1 Å off their sites, and two N have formed a bond of 1.26 Å.", "The defect's own relaxation in HSE06 gained 0.07 eV at +2, 0.02 eV at +1, 0.05 eV at 0, 0.03 eV at −1 and 0.01 eV at −2. With self-interaction taken out, the study in r²SCAN traps a hole 1.48 eV from the valence-band top, at a charge of −1. Methods can differ by half an eV or more on such a carrier, even on one structure.", "At a charge of −1 the defect can capture an electron from the conduction-band bottom, which frees 1.94 eV. The atoms then move, by 1.3 amu^½ Å in mass-weighted distance, and give 0.46 eV to phonons, so the emission peaks at 1.48 eV. Of that relaxation, 0.15 eV is the correction for the cell's size, mostly for the ions' polarisation beyond it. The motion and its forces are only those within the cell. By the forces that set off that motion, the phonons' mean energy is 58 meV, and so the Huang–Rhys factor is 7.9. That makes the band 0.39 eV wide at half its height in the cold, and 0.43 eV at 300 K. The two states' parabolas cross 1.2 eV up, which is the classical barrier to capture without light. Any error in HSE06's gap passes into these energies. Stiff modes rule the phonons' mean energy, so the Huang–Rhys factor is a lower bound. In our one test, HSE06 put the emission of C in GaN 0.6 eV too low.", "HSE06 often makes so wide a gap too narrow, by a few tenths of an eV or, in the widest, by over 2 eV, so levels may lie further from one edge or both than is given, and one just inside the true gap may be missed.", "The functionals r²SCAN, HSE06 and DD-RSH-CAM agree that this defect can turn positive (a donor level) or negative (an acceptor level), and that it is stable at a charge of +1, 0, −1 and −2. A level counts here however deep it is, and needn't dope the crystal. Further charges may be stable in r²SCAN. Of the levels that can be compared, (+1/0) differs most: HSE06 and DD-RSH-CAM put it 19% and 31% of the way up their gaps, and differ by 12% of the gap. Levels that aren't settled in r²SCAN are left out of this comparison, and the functionals may differ more on those. These results aren't independent: each hybrid starts from r²SCAN's structures and spins and tries no other charge, and r²SCAN takes HSE06's band edges.", "Across a series of dopants on Ga's site in this crystal, r²SCAN, HSE06 and DD-RSH-CAM mostly agree on the trend of the levels that all three give as values. Among 13 dopants, 24 pairs of those levels have the same charges and lie at least 5% of the gap apart in some functional, and all three put 23 of these pairs in the same order. That leaves out any level that one of them doesn't settle, on which they may agree less. On whether a dopant can turn positive, negative, both or neither anywhere in the gap, they agree for 11 of the 13 whose stable charges all three give."]}, "run_times": {"this_property": ["Our DFT code, r²SCAN single point (4 atoms, 245 k-points): 5 s on 4 vCPUs (AMD EPYC).", "Our DFT code, HSE06 single point (4 atoms, 245 k-points): 9 s on 16 vCPUs (AMD EPYC).", "Our DFT code, r²SCAN single point with band energies (4 atoms, 486 k-points, bands at 4 k-points): 3 s on 4 vCPUs (AMD EPYC).", "Our DFT code, r²SCAN DFPT Γ-point phonons, permittivity and Born charges with their ground state (4 atoms, 486 k-points, further k-points of its own for the field's response): 17 s on 4 vCPUs (AMD EPYC).", "pydefect, finite-size charge corrections, 38 runs: 1 to 4 s each on 4 vCPUs (AMD EPYC), summing to 84 s.", "Its runs, timed or not, include those on the perfect crystal, and the semilocal search for the defect's structures."]}}